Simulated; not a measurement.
{"material": "amorphous La₀.₇Sc₀.₃O₁.₅ on InGaAs₂", "family": "amorphous insulators on silicon, germanium and other cubic channels", "design": {"channel": "InGaAs2", "host": "La", "guest": "Sc", "share": 0.3, "nitrogen": 0}, "what": "one cell of amorphous La₀.₇Sc₀.₃O₁.₅", "formula": "La28Sc12O60", "method": "Quenched from the melt with the learned potential PET-MAD, which also gave the vibrations, and relaxed with its cell in r²SCAN (our DFT code). The gap with vibrations is from one snapshot, so its difference from the gap at rest is noisy. A gap is at Γ. It passes over one filled level for every 20 anions, and up to as many empty ones that are spread over fewer than ten atoms. The optical permittivity is from r²SCAN in VASP.", "check_against_measurements": {"summary": "This method failed its check, against internal photoemission from one group on 12 channels and photoemission from seven groups on silicon. Between channels, a change in the insulator's conduction edge over the channel's valence edge was 0.68 eV off (root mean square), where 0.5 was allowed and predicting no change gives 0.70. A change of insulator was 0.69 eV off for electrons, against 0.64, and 0.87 for holes, against 0.92. Without silica, both were about twice as far off as predicting no change. Against internal photoemission, the conduction edges of insulators other than silica lay 0.5 eV too low on silicon, on average, and 0.5 eV too high on germanium. Barriers for holes were 0.7 eV too high on average, and Al₂O₃'s and HfO₂'s on silicon 0.9 to 2.3 eV too high. Nine of the alloy channels weren't compared, SiGe among them. The channel's gap, which the barrier for electrons subtracts, is unchecked, as are the density, the permittivity and the bonds.", "properties": {}}, "caveats": ["By our own rule, a cell is partly crystallised if its cations' strongest Bragg peak is over half a perfect crystal's. Glassy ones have 0.15 to 0.4 of it, and some lie between.", "The hybrid's gaps of these glasses can miss those of real films by about 2 eV either way. Silica's is 9.9 eV against a measured 8.9 (Afanas'ev and Stesmans, 2000)."], "quench_ps": 13.8, "partly_crystallised": false, "density_g_cm3": 5.479, "optical_permittivity_zz": 4.184, "gap_ev": {"r2scan": 3.788, "hse06": 4.817, "dielectric_dependent_pbe0": 5.463, "dielectric_dependent_pbe0_with_vibrations": 5.163}, "cations": {"La": {"anions_around": 6.393, "median_bond_angstrom": 2.462}, "Sc": {"anions_around": 5.417, "median_bond_angstrom": 2.093}}, "largest_force_left_ev_angstrom": 0.029, "structure_from_learned_potential": {"lattice_angstrom": [[11.709, 0.0, 0.0], [0.0, 11.709, 0.0], [0.0, 0.0, 11.709]], "sites_fractional": [["O", 0.6544, 0.8103, 0.944], ["La", 0.4834, 0.7926, 0.6018], ["La", 0.1949, 0.6673, 0.0585], ["La", 0.6887, 0.0124, 0.5268], ["O", 0.9254, 0.8831, 0.653], ["O", 0.1301, 0.9281, 0.7276], ["O", 0.0262, 0.5698, 0.1076], ["La", 0.5165, 0.203, 0.0181], ["La", 0.9966, 0.0824, 0.6802], ["Sc", 0.7332, 0.6566, 0.9271], ["O", 0.0064, 0.7543, 0.4456], ["O", 0.14, 0.07, 0.9657], ["La", 0.282, 0.0346, 0.4957], ["La", 0.991, 0.8832, 0.3055], ["O", 0.6227, 0.2923, 0.6534], ["O", 0.799, 0.5229, 0.0303], ["O", 0.4853, 0.6452, 0.3626], ["O", 0.294, 0.8531, 0.0013], ["La", 0.2837, 0.9702, 0.837], ["O", 0.07, 0.6904, 0.6587], ["La", 0.0708, 0.5584, 0.4171], ["La", 0.9773, 0.8176, 0.8489], ["O", 0.668, 0.8498, 0.6458], ["O", 0.6026, 0.1272, 0.8481], ["O", 0.2777, 0.8346, 0.5297], ["Sc", 0.2192, 0.3016, 0.5645], ["O", 0.5764, 0.5855, 0.8932], ["Sc", 0.9908, 0.4036, 0.6485], ["O", 0.8748, 0.0371, 0.209], ["La", 0.7569, 0.4782, 0.406], ["O", 0.8577, 0.9777, 0.9299], ["O", 0.1472, 0.4575, 0.5721], ["La", 0.5369, 0.2782, 0.4407], ["O", 0.6721, 0.5764, 0.2238], ["O", 0.7373, 0.2662, 0.0382], ["O", 0.5679, 0.8306, 0.1838], ["O", 0.1523, 0.813, 0.2102], ["La", 0.9638, 0.1425, 0.0365], ["O", 0.8641, 0.7425, 0.0245], ["O", 0.8998, 0.2707, 0.2264], ["O", 0.6357, 0.0747, 0.128], ["Sc", 0.423, 0.4762, 0.964], ["La", 0.7546, 0.9022, 0.0999], ["O", 0.488, 0.0839, 0.5422], ["Sc", 0.699, 0.4122, 0.1181], ["O", 0.7195, 0.6627, 0.4608], ["La", 0.2774, 0.3036, 0.2213], ["O", 0.418, 0.4087, 0.3243], ["O", 0.9054, 0.5209, 0.2843], ["La", 0.6889, 0.9533, 0.8118], ["O", 0.2322, 0.213, 0.4181], ["O", 0.4606, 0.3715, 0.8322], ["Sc", 0.8587, 0.6345, 0.1607], ["O", 0.8381, 0.6751, 0.7988], ["O", 0.1107, 0.4244, 0.7892], ["O", 0.3838, 0.3566, 0.5704], ["O", 0.3924, 0.1415, 0.168], ["O", 0.5774, 0.8713, 0.4224], ["O", 0.4525, 0.866, 0.7856], ["La", 0.2402, 0.0025, 0.1343], ["O", 0.2628, 0.5974, 0.4091], ["O", 0.0409, 0.3361, 0.0267], ["O", 0.7923, 0.0925, 0.6778], ["O", 0.0714, 0.9989, 0.4652], ["O", 0.3289, 0.6062, 0.9011], ["La", 0.5671, 0.4782, 0.7024], ["La", 0.9703, 0.5017, 0.912], ["La", 0.2191, 0.5889, 0.7288], ["Sc", 0.6415, 0.7357, 0.3253], ["O", 0.5768, 0.4601, 0.4966], ["La", 0.52, 0.002, 0.2734], ["Sc", 0.4982, 0.5305, 0.2259], ["O", 0.5327, 0.4151, 0.0885], ["La", 0.4684, 0.7526, 0.9707], ["O", 0.3895, 0.6156, 0.1276], ["La", 0.0273, 0.1916, 0.3653], ["O", 0.9117, 0.5079, 0.5358], ["O", 0.4226, 0.6034, 0.6278], ["La", 0.768, 0.2484, 0.8069], ["Sc", 0.4046, 0.5178, 0.472], ["O", 0.1198, 0.1386, 0.2017], ["La", 0.1902, 0.2649, 0.8933], ["O", 0.6711, 0.3334, 0.275], ["O", 0.815, 0.7801, 0.2557], ["O", 0.6687, 0.1209, 0.3653], ["O", 0.0262, 0.2558, 0.5663], ["O", 0.0957, 0.6637, 0.8915], ["O", 0.2448, 0.1683, 0.6766], ["Sc", 0.7483, 0.1792, 0.2191], ["O", 0.3033, 0.3644, 0.0279], ["O", 0.1074, 0.3817, 0.2985], ["O", 0.3642, 0.1413, 0.897], ["La", 0.4562, 0.1981, 0.7195], ["La", 0.8498, 0.7076, 0.598], ["La", 0.3218, 0.7596, 0.3295], ["O", 0.8572, 0.4176, 0.7608], ["Sc", 0.0952, 0.8358, 0.5789], ["O", 0.3283, 0.96, 0.3186], ["O", 0.966, 0.1981, 0.834], ["Sc", 0.9945, 0.4087, 0.1788]]}, "structure_after_r2scan": {"lattice_angstrom": [[11.822, 0.042, 0.095], [0.042, 11.85, -0.65], [0.095, -0.65, 11.695]], "sites_fractional": [["O", 0.6581, 0.8071, 0.9378], ["La", 0.4831, 0.8046, 0.5875], ["La", 0.1907, 0.6203, 0.0725], ["La", 0.6594, 0.0451, 0.5507], ["O", 0.9575, 0.8761, 0.691], ["O", 0.1631, 0.9848, 0.6529], ["O", 0.0123, 0.5548, 0.1164], ["La", 0.5211, 0.1777, 0.0262], ["La", 0.0064, 0.0967, 0.667], ["Sc", 0.7342, 0.6503, 0.9166], ["O", 0.0153, 0.7491, 0.4697], ["O", 0.1133, 0.9443, 0.9854], ["La", 0.279, 0.0365, 0.4999], ["La", 0.9936, 0.8679, 0.3147], ["O", 0.6006, 0.2776, 0.6538], ["O", 0.7824, 0.5106, 0.0228], ["O", 0.4832, 0.6531, 0.3799], ["O", 0.3675, 0.9013, 0.9905], ["La", 0.2557, 0.9737, 0.8311], ["O", 0.1676, 0.774, 0.7412], ["La", 0.0637, 0.5522, 0.4071], ["La", 0.9944, 0.8086, 0.8796], ["O", 0.6749, 0.8681, 0.6502], ["O", 0.5928, 0.1145, 0.8377], ["O", 0.2792, 0.8289, 0.5072], ["Sc", 0.2145, 0.3195, 0.56], ["O", 0.5762, 0.5726, 0.8929], ["Sc", 0.9851, 0.4152, 0.6346], ["O", 0.8941, 0.0182, 0.2274], ["La", 0.7444, 0.4875, 0.4107], ["O", 0.864, 0.966, 0.9542], ["O", 0.1365, 0.482, 0.5675], ["La", 0.5226, 0.2855, 0.4337], ["O", 0.6636, 0.572, 0.2295], ["O", 0.7095, 0.2647, 0.0066], ["O", 0.5767, 0.8246, 0.1889], ["O", 0.1575, 0.7949, 0.2047], ["La", 0.9895, 0.1128, 0.0288], ["O", 0.8581, 0.7218, 0.0281], ["O", 0.9037, 0.2468, 0.2044], ["O", 0.6497, 0.0686, 0.1361], ["Sc", 0.4188, 0.4763, 0.9755], ["La", 0.7642, 0.891, 0.1138], ["O", 0.4721, 0.1114, 0.5015], ["Sc", 0.69, 0.4019, 0.114], ["O", 0.7119, 0.6764, 0.466], ["La", 0.2786, 0.3037, 0.2203], ["O", 0.4201, 0.4142, 0.3247], ["O", 0.8836, 0.4982, 0.2724], ["La", 0.716, 0.9585, 0.8244], ["O", 0.234, 0.221, 0.4101], ["O", 0.4147, 0.371, 0.8313], ["Sc", 0.8457, 0.6175, 0.1613], ["O", 0.8413, 0.6631, 0.789], ["O", 0.1062, 0.4203, 0.7723], ["O", 0.3701, 0.3913, 0.5676], ["O", 0.4062, 0.1443, 0.1852], ["O", 0.5811, 0.8862, 0.4291], ["O", 0.4125, 0.9696, 0.685], ["La", 0.2476, 0.9816, 0.1356], ["O", 0.255, 0.5853, 0.3841], ["O", 0.0211, 0.3253, 0.0025], ["O", 0.8019, 0.0995, 0.6977], ["O", 0.0643, 0.0142, 0.4373], ["O", 0.3349, 0.6102, 0.9154], ["La", 0.5212, 0.4767, 0.7034], ["La", 0.961, 0.4883, 0.9122], ["La", 0.2255, 0.5901, 0.7487], ["Sc", 0.6432, 0.7404, 0.3307], ["O", 0.5731, 0.4648, 0.5082], ["La", 0.5212, 0.0061, 0.2837], ["Sc", 0.4952, 0.5305, 0.2336], ["O", 0.5213, 0.4044, 0.0906], ["La", 0.4804, 0.7503, 0.0053], ["O", 0.4005, 0.6228, 0.1393], ["La", 0.036, 0.1835, 0.3486], ["O", 0.9023, 0.5216, 0.5367], ["O", 0.4093, 0.6257, 0.6343], ["La", 0.7317, 0.265, 0.8026], ["Sc", 0.3899, 0.5319, 0.4718], ["O", 0.1399, 0.1464, 0.1679], ["La", 0.1982, 0.2884, 0.8812], ["O", 0.6726, 0.3251, 0.2672], ["O", 0.812, 0.7694, 0.2649], ["O", 0.684, 0.1283, 0.3833], ["O", 0.0265, 0.2653, 0.5512], ["O", 0.0929, 0.6366, 0.9068], ["O", 0.2468, 0.2051, 0.6678], ["Sc", 0.7547, 0.1706, 0.2362], ["O", 0.2716, 0.4183, 0.047], ["O", 0.0991, 0.3756, 0.2862], ["O", 0.3428, 0.1478, 0.9078], ["La", 0.4388, 0.1777, 0.7223], ["La", 0.8417, 0.7291, 0.6039], ["La", 0.3186, 0.754, 0.3225], ["O", 0.8692, 0.3848, 0.7547], ["Sc", 0.1201, 0.8306, 0.5969], ["O", 0.3367, 0.9502, 0.3104], ["O", 0.0813, 0.1265, 0.8477], ["Sc", 0.9855, 0.3891, 0.168]]}, "run_times": ["r²SCAN and HSE06 on the channel's crystal in our DFT code (8 atoms): 279 s on 16 vCPUs (AMD EPYC).", "melt, quench and vibrations of the glass with PET-MAD, 6 runs (100 atoms): 1,691 to 1,967 s each on 4 vCPUs (AMD EPYC).", "r²SCAN relaxation of the glass in our DFT code, 6 runs (100 atoms): 163 to 811 s each on 16 vCPUs (AMD EPYC, Intel Xeon).", "levels of the glass in our DFT code, once with HSE06 and twice with dielectric-dependent PBE0, 6 runs (100 atoms): 260 to 1,423 s each on 16 vCPUs (AMD EPYC, Intel Xeon).", "melt and quench of the insulator on the channel with PET-MAD, 10 runs (225 atoms): 645 to 1,132 s each on 16 vCPUs (AMD EPYC, Intel Xeon).", "r²SCAN relaxation of the stack in our DFT code, 10 runs (225 atoms): 244 to 1,208 s each on 16 vCPUs (AMD EPYC, Intel Xeon)."]}